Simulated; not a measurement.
{"formula": "NaBr", "space_group": "Fm-3m", "property": "the optical frequencies, with the atoms that move in each", "method": {"name": "lattice dynamics at Γ, starting from the crystal as relaxed in optB88-vdW", "program": "VASP 6.6.1", "run_in": "optB88-vdW", "as_run": ["VASP calculated the vibrations at Γ from displacements in optB88-vdW, for the relaxed crystal."], "in_general": "The harmonic frequencies at the zone centre of the primitive cell are calculated in the ground state's own method and magnetic order, for a metal or an insulator. They leave out the longitudinal shift, anharmonicity and the rest of the zone, so they can't show that a crystal is stable. Against 15 or more crystals' measurements, r²SCAN's and HSE06's highest frequency was typically 2 or 3% off, more if soft. Our DFT code gives the force constants, or VASP the forces on displaced atoms, from which our own scripts take them. The scripts impose the crystal's symmetry and the acoustic sum rule, and find the modes."}, "notes": ["VASP calculated the vibrations at Γ from displacements in optB88-vdW, for the relaxed crystal."], "structure": {"cell": {"a": 5.945}, "sites": [["Na", "4a", 0, 0, 0], ["Br", "4b", 0.5, 0.5, 0.5]], "relaxed_in": "optB88-vdW", "starting_structure": "a measured one from the Crystallography Open Database"}, "values": {"lowest_optical_vibration_at_Γ_in_cm⁻¹": 141, "highest_vibration_at_Γ_without_the_longitudinal_shift_in_cm⁻¹": 141}, "notes_on_the_results": {"notes": ["Optical vibrations at Γ in cm⁻¹: 141 (×3). Its kinetic energy is 78% Na and 22% Br. In a polar crystal these are the transverse frequencies.", "Each element's frequency in cm⁻¹, if one of its atoms moved in every primitive cell, all in step, with the other atoms held, as a root mean square over sites and directions: Na 124 and Br 67. The root mean square of all the frequencies at Γ, with the three acoustic ones as zero, is 100 cm⁻¹."]}, "run_times": {"this_calculation": ["VASP, optB88-vdW forces in one displaced cell for Γ phonons, 2 runs (2 atoms, 6×6×6 k-mesh): 17 to 24 s each on 16 vCPUs (AMD EPYC)."]}}